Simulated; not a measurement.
{"material": "amorphous As₂₇Te₄₉Se₂₄", "family": "infrared chalcogenide glasses", "design": {"base": "Te", "second": "Se", "second_percent": 24, "third": "As", "third_percent": 27, "fourth": null, "fourth_percent": 0}, "nominal_atomic_percent": {"As": 27.0, "Se": 24.0, "Te": 49.0}, "method": "One cell of this glass, which learned potentials quenched from the melt and DFT then relaxed. One cell's values scatter about the glass's. The melts were cooled under a load, which was chosen to bring six trial glasses near their measured densities. So fast a quench leaves more disorder than a real glass has, and the composition may really crystallise or unmix. VASP then calculated the cells in r²SCAN+rVV10 at one k-point, without spin. A cell counts as relaxed if no force is over 0.15 eV/Å. A learned potential proposes how the ions follow a strain or a field, and directions in which it slides are pinned. That can leave one cell's modulus a fifth too high. The moduli are Voigt's averages, an upper bound. Neighbours are counted within 0.4 Å of the sum of their covalent radii but not across four-membered rings, and their means are over the atoms. The mean bond length averages each kind of bond's median. The formation energy is from the elements' crystals and molecules, whose runs had their own cutoff and k-meshes, with no correction. The electrons' responses are plain r²SCAN's. The spectrum is of independent electrons on a finer mesh, with the empty bands raised by HSE06's shift. Tauc's line is fitted where α is 100,000 to 400,000 per cm. The index is at 1550 nm, from that spectrum alone. The index leaves out the defects' absorption, below the Tauc gap or under 0.25 eV in r²SCAN. A nearly gapless cell's index can be a fifth from the others'.", "check_against_measurements": {"summary": "Against measurements on chalcogenide films and glasses, this method's mean error, and its root-mean-square error in a change, were: density 3% low and 4% (32 cases, and 1 with no value); Young's modulus 14% low and 20% (32 cases); index 7% high and 11% (18 cases); dielectric constant κ 4% high and 24% (8 cases, and 2 with no value); Tauc gap 22% low and 29% (27 cases). Over amorphous materials of all sorts, they were 1% high and 2% for 50 bond lengths, and 1% high and 13% for 53 coordination numbers. Between like materials the Tauc gap did no better than predicting no change. There were too few cases to judge dielectric constant κ. No formation energy or thermal conductivity was compared.", "properties": {"density": {"bar": "met", "least_change_taken_as_resolved": "10%"}, "Young's modulus": {"bar": "missed, with an error in a change of 20%, against a bar of 13% and 44% for predicting no change", "least_change_taken_as_resolved": "22%"}, "refractive index": {"bar": "missed, with an error in a change of 11%, against a bar of 3.5% and 22% for predicting no change", "least_change_taken_as_resolved": "13%"}, "mean bond length": {"bar": "missed, with an error in a change of 2.7% among films, against a bar of 2% and 22% for predicting no change", "least_change_taken_as_resolved": "4%"}, "mean coordination number": {"bar": "missed, with an error in a change of 13% (15% among films), against a bar of 10% and 69% for predicting no change", "least_change_taken_as_resolved": "17%"}}, "failed": {"Tauc gap, between like materials": "an error in a change of 29%, against a bar of 9% and 24% for predicting no change"}}, "atoms_in_the_cell": {"As": 26, "Se": 23, "Te": 47}, "density_g_per_cm3": 5.329, "mean_coordination": 2.396, "mean_bond_length_angstrom": 2.635, "formation_energy_ev_per_atom": 0.075, "refractive_index": 4.829, "tauc_gap_ev": 0.617, "hse06_gap_between_levels_at_gamma_ev": 0.519, "failures": ["It gave no response to a field. Its Born charges missed their sum rule by over 0.1 e an atom, as a stalled run's can, and it is left out.", "It gave no elastic constants. They came out unstable, which this method's noise can cause."], "structure_from_the_learned_potential": {"cubic_cell_side_angstrom": 14.507, "positions_angstrom": {"As": [[13.382, 6.928, 11.138], [5.099, 0.012, 7.945], [12.947, 7.976, 3.373], [11.413, 2.142, 4.116], [5.591, 6.851, 7.638], [2.898, 8.323, 4.747], [14.335, 8.579, 7.347], [8.487, 4.481, 13.266], [7.271, 6.332, 9.403], [11.585, 4.423, 3.136], [11.998, 13.264, 11.118], [9.539, 7.904, 13.276], [1.971, 11.647, 14.351], [4.016, 8.798, 0.457], [12.877, 10.633, 7.198], [10.212, 14.173, 7.863], [6.278, 4.147, 12.076], [3.977, 0.779, 13.608], [13.844, 3.719, 0.776], [11.028, 9.211, 6.381], [8.951, 1.711, 3.978], [0.516, 10.963, 3.132], [5.654, 3.241, 5.081], [9.734, 12.04, 4.762], [6.366, 2.544, 1.12], [9.732, 5.96, 11.689]], "Se": [[6.835, 1.363, 7.133], [13.37, 7.012, 5.499], [2.303, 9.475, 13.372], [11.966, 5.095, 12.0], [6.41, 1.314, 13.588], [14.284, 11.389, 0.887], [13.994, 4.483, 3.086], [3.703, 11.871, 2.808], [12.258, 14.478, 9.075], [12.714, 10.328, 3.823], [3.704, 0.992, 11.215], [8.68, 1.929, 1.562], [12.843, 8.732, 12.649], [1.026, 12.583, 12.309], [11.395, 3.984, 0.792], [7.057, 3.235, 10.046], [4.235, 0.162, 5.727], [9.216, 10.763, 6.732], [0.216, 5.92, 0.292], [1.606, 9.758, 6.228], [5.745, 6.388, 11.239], [11.236, 13.706, 5.718], [6.359, 12.355, 7.891]], "Te": [[9.616, 5.8, 6.827], [4.108, 6.281, 14.351], [2.785, 2.702, 2.941], [0.952, 5.362, 8.601], [4.501, 10.58, 7.83], [4.883, 0.772, 2.448], [4.742, 4.284, 7.488], [4.801, 10.098, 4.21], [12.147, 3.571, 7.941], [10.186, 10.813, 0.519], [1.403, 13.4, 8.271], [13.726, 1.879, 6.157], [8.01, 4.187, 4.409], [11.726, 7.601, 0.182], [0.648, 9.448, 9.991], [6.271, 9.513, 13.663], [8.03, 0.137, 10.713], [1.456, 8.489, 2.586], [10.196, 7.36, 3.093], [12.63, 0.769, 2.252], [0.68, 0.29, 13.64], [2.451, 12.865, 5.694], [9.793, 2.354, 11.286], [12.346, 10.5, 9.759], [5.101, 9.616, 10.437], [6.935, 12.831, 1.981], [1.357, 1.589, 7.93], [9.549, 12.367, 11.262], [7.699, 6.648, 0.182], [2.357, 5.07, 6.206], [14.197, 2.09, 11.862], [11.582, 0.938, 12.874], [10.635, 7.802, 8.612], [1.181, 6.178, 12.416], [7.384, 7.221, 5.803], [7.915, 8.925, 9.643], [9.515, 13.469, 1.172], [2.907, 3.168, 14.269], [5.439, 12.172, 13.668], [2.536, 3.322, 11.4], [2.656, 7.342, 9.691], [9.745, 2.264, 7.47], [4.376, 4.952, 3.412], [8.722, 9.637, 2.526], [7.3, 13.058, 4.769], [0.3, 14.412, 3.826], [5.825, 12.541, 10.941]]}}, "structure_relaxed_by_dft": {"cubic_cell_side_angstrom": 14.489, "positions_angstrom": {"As": [[13.245, 6.686, 11.044], [5.603, 14.266, 8.042], [12.954, 8.058, 3.316], [11.664, 2.272, 4.256], [5.564, 7.066, 7.608], [3.3, 8.021, 4.889], [14.398, 8.519, 7.219], [8.368, 4.15, 13.044], [7.311, 6.522, 9.298], [12.013, 4.529, 3.361], [11.714, 13.451, 11.161], [9.41, 7.517, 13.295], [1.918, 11.687, 14.164], [3.878, 8.867, 0.373], [13.075, 10.698, 6.938], [10.221, 14.316, 7.793], [6.12, 4.201, 11.798], [3.714, 0.704, 14.108], [13.925, 3.985, 0.695], [11.234, 9.325, 6.042], [9.192, 1.798, 3.979], [1.2, 10.845, 3.298], [5.681, 3.161, 4.976], [9.887, 12.285, 4.605], [6.545, 2.541, 1.344], [9.681, 5.691, 11.572]], "Se": [[7.122, 1.008, 6.678], [13.386, 7.033, 5.469], [2.276, 9.543, 13.153], [11.918, 4.869, 12.035], [6.073, 1.29, 13.815], [0.064, 11.261, 1.219], [14.484, 4.331, 3.063], [3.382, 11.796, 2.685], [12.23, 0.043, 9.066], [12.53, 10.316, 3.812], [3.292, 0.714, 11.747], [8.781, 1.601, 1.519], [12.569, 8.559, 12.39], [0.339, 12.408, 12.477], [11.48, 4.171, 1.04], [6.726, 3.412, 9.632], [4.129, 14.474, 6.051], [9.355, 10.823, 6.414], [0.036, 6.272, 0.239], [2.072, 9.348, 6.493], [5.857, 6.561, 11.236], [11.398, 13.817, 5.741], [6.814, 12.187, 7.698]], "Te": [[9.523, 6.019, 6.749], [3.917, 6.356, 14.319], [2.506, 2.325, 3.127], [0.745, 5.579, 8.21], [4.879, 10.581, 7.684], [5.156, 0.984, 3.074], [4.747, 4.499, 7.637], [4.842, 10.358, 4.218], [12.05, 3.733, 8.024], [9.916, 10.429, 0.068], [1.458, 13.865, 8.917], [13.864, 2.255, 6.453], [7.947, 4.151, 4.016], [11.715, 7.541, 0.168], [0.628, 9.472, 9.909], [6.201, 9.535, 13.622], [7.508, 14.438, 10.724], [1.674, 8.238, 2.833], [10.28, 7.222, 3.042], [12.717, 0.847, 2.294], [0.058, 0.106, 13.862], [2.094, 13.003, 6.381], [9.338, 2.123, 10.847], [12.482, 10.545, 9.5], [5.254, 9.745, 10.455], [7.191, 12.278, 1.945], [1.486, 2.077, 8.324], [9.385, 12.333, 10.854], [7.683, 6.227, 0.232], [2.534, 5.235, 5.811], [13.981, 2.035, 12.009], [11.081, 1.017, 12.754], [10.745, 7.957, 8.487], [1.209, 6.216, 12.312], [7.352, 7.415, 5.715], [8.215, 9.006, 9.628], [9.557, 13.142, 0.788], [2.591, 3.092, 0.121], [5.757, 12.235, 13.683], [2.258, 3.214, 11.676], [2.526, 7.031, 9.639], [9.675, 2.43, 7.316], [4.433, 4.966, 3.461], [8.805, 9.486, 2.514], [7.459, 13.525, 4.518], [0.524, 0.18, 3.759], [4.742, 12.42, 10.978]]}}, "run_times": ["melt and quench on a learned NEP in LAMMPS, and an anneal on PET-MAD-S 1.6, 6 runs (96 to 104 atoms): 945 to 1,621 s each on 4 vCPUs (AMD EPYC).", "r²SCAN+rVV10 relaxation in VASP, 6 runs (96 to 104 atoms): 934 to 2,341 s each on 16 vCPUs (AMD EPYC, Intel Xeon).", "r²SCAN response to a field in VASP, with no result, 2 runs: 112 to 142 s each on 16 vCPUs (AMD EPYC, Intel Xeon).", "r²SCAN+rVV10 elastic constants in VASP, 5 runs (96 to 104 atoms): 897 to 1,914 s each on 16 vCPUs (AMD EPYC, Intel Xeon).", "HSE06 levels in VASP, 4 runs (96 to 104 atoms): 181 to 310 s each on 16 vCPUs (AMD EPYC).", "r²SCAN optical spectrum in VASP, 4 runs (96 to 104 atoms): 344 to 1,093 s each on 16 vCPUs (AMD EPYC, Intel Xeon).", "r²SCAN response to a field in VASP, 2 runs (96 to 104 atoms): 5,942 to 6,914 s each on 16 vCPUs (AMD EPYC, Intel Xeon).", "r²SCAN+rVV10 elastic constants in VASP, with no result: 1,564 s on 16 vCPUs (AMD EPYC)."]}